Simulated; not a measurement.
{"title": "F₂ breaking its F–F bond, on a free monolayer of MoSe₂", "sort": "an etchant's dissociation", "process": "chemical etching, by neutral molecules or atoms in a vacuum, with no ions, light or solvent", "equation": "the surface + F₂(g) → 2 F (together on 1 Se)", "notation": "A star marks an atom that is bound to the rest of the solid, a dot a dangling bond, and (g) one molecule or atom in the gas.", "surface": "a free monolayer of MoSe₂.", "molecules": ["F₂, fluorine"], "series": [{"series": "A molecule breaks one of its bonds on a bare surface (the surface: a free monolayer of MoSe₂)", "what_changes": "the etchant", "here": "F₂"}, {"series": "A molecule breaks one of its bonds on a bare surface (the etchant: F₂)", "what_changes": "the surface and its site", "here": "a free monolayer of MoSe₂"}], "method": {"slab": "The sheet has the bulk crystal's lattice, and one atom is held so that it can't drift. For this record DFT relaxed all but the 1 held atoms of the slab's 48 (Mo₁₆Se₃₂), in a periodic cell of 13.22 by 13.22 Å at 120° (1.51 nm²) that is 20 Å high. The cell's sides and the held atoms' places were set beforehand, with our DFT code, another plane-wave PAW code.", "dft": "Plane-wave PAW DFT in VASP 6.6.1, with a cutoff of 500 eV, a 2×2 mesh of k-points shifted from Γ by 0.5 and 0.5 of a step, Gaussian smearing of 0.01 eV and a dipole correction. Each gas is one molecule in a box, at the same cutoff. The PAW datasets are VASP's F_GW_new, Mo_sv_GW and Se_GW, whose projectors are applied in real space on slabs. Structures were converged on r²SCAN+rVV10's own forces, to 0.03 eV/Å unless a doubt says otherwise, by our optimiser, in which a learned potential only chooses the next point. Each energy is then a single point from a fresh start, with its total moment held at a whole number. Where a closed shell on a slab had orbitals that polarise easily, or a narrow gap, a start with opposed moments was tried too, and a triplet if that won, if the gap was narrow or, in r²SCAN+rVV10, if one atom had filled and empty levels close together. A molecule with a small gap was tried at other total moments. Other methods began from r²SCAN+rVV10's moments, and on a slab kept an open shell's total. The lowest state is given, and that search can miss a lower one. The values in HSE06-D3(BJ), rev-vdW-DF2 and RPBE are such single points on r²SCAN+rVV10's structures, and not those methods' own minima or saddles. RPBE has no dispersion term, so can put a state that dispersion binds, as it does a large adsorbed molecule, far too high. Short launches in RPBE start each run, seed its spins, and print the charges of r²SCAN+rVV10's orbitals, which they then hold still. Their energies and forces, of which VASP can warn, aren't used. HSE06's exact exchange is on VASP's coarser grid (PRECFOCK = Fast), which by an estimate puts about 1% of such cases off by 0.02 to 0.05 eV, or over 10% of a small value.", "search": "Paths were searched with the potential PET-MAD (PET-MAD-S 1.6, learned from r²SCAN without spin), with D3(BJ) added. From 2 choices of reacting atoms it relaxed 80 poses with the bonds half made, tried to climb from 16 of them to saddles, and drove the bonds from 10 other starts, and found 10 paths, repeats included. The choices were of these sorts: with only F drawn to Se; with F drawn to Se and F to Se. One of the lowest paths was then tried in DFT. A lower path, or another reaction altogether, may exist. Any barrier between the gas and the path's start wasn't searched for in DFT. Beside those counts, a second search from 35 new starts, with another learned potential, offered DFT two further paths. The lowest product was sought from poses of the whole gas, and then by 173 relaxations in another learned potential, with the fragments set down at random sites or as in like cases' products. DFT relaxed 4 of the forms that those searches gave. The times that are listed leave out those searches' runs on the potentials.", "zero_point_terms": "They are harmonic, from the vibrations of 6 atoms at and around the reacting bonds, with all the others held. DFT's are from central differences of 0.03 Å, which soften the turning of an X–H, so that a free H₂'s or HF's reads up to about 200i cm⁻¹. "}, "known_errors": ["This sort of step hasn't been checked against measurements. Where 17 saddles from the same search were set against experiments, mostly for small molecules on silicon and metals, r²SCAN+rVV10's energy from the gas was off by 0.38 eV on average (70% of their mean size), and too low in 16. These checks, and any counts of repeated searches, are from calculations in our DFT code, another code. The quickest 26 of 28 steps that were searched afresh in both codes had the same sort of outcome, though in one a search found only a part of the path. Their r²SCAN+rVV10 barriers and other energies differed by a mean 0.018 eV (under 2%), and by at most 0.05 eV but for two reaction energies (0.13 and 0.28 eV), whose searches probably found different products. The other 2 weren't compared.", "In a random 44 steps with a whole barrier, a harder search from another seed moved that by a mean 0.04 eV (3%), and lowered no highest saddle by over 0.05 eV, but in two it found only a barrier 0.3 or 0.5 eV (5 or 48%) higher. Of eight with a partial or stray path, it lowered one by 1.05 eV (75% of those barriers' mean). Of 11 with no barrier, it gave a saddle in one. ", "Energies are electronic ones, extrapolated to no smearing, with no zero-point, thermal or entropy terms and no spin–orbit coupling. They hold for this slab and coverage, and the slab's size wasn't varied for this case."], "reacting_bonds": {"mechanism_searched": "One F–F bond parts. The halves were drawn towards open atoms of the surface, but are free to end anywhere, or to part further.", "site_and_mechanism": "with only F drawn to Se", "bonds_to_break": ["F49–F50"], "pairs_that_the_search_drew_together": ["Se33–F49"]}, "outcome": "No barrier was found along this path. DFT followed it downhill to the reacted state. It starts 0.10 eV below the reactants apart, with the gas's nearest atom 3.4 Å from one of the surface's.", "values": [{"quantity": "barrier from the path's start to its end", "definition": "No saddle was found, in r²SCAN+rVV10. The other methods didn't test that.", "eV": {"r²SCAN+rVV10": 0.0}}, {"quantity": "reaction energy", "definition": "The energy of the path's end less that of the reactants apart. It's negative where the step releases energy. The product is the minimum in which this path ends, and may not be the lowest.", "eV": {"r²SCAN+rVV10": -2.18, "HSE06-D3(BJ)": -1.93, "rev-vdW-DF2": -2.15, "RPBE": -1.53}, "agreement": "The slab's 3 methods with dispersion agree on the sign, and span 0.25 eV, or 11% of r²SCAN+rVV10's value. RPBE, without dispersion, has the same sign as r²SCAN+rVV10.", "zero_point_term_to_add_eV": {"r²SCAN+rVV10": 0.03}}], "notes": ["A separate search over sites and conformers found no product of this equation alone that lies more than 0.05 eV below this path's.", "DFT's first path had no barrier, and ended on the surface, before anything left, at -2.17 eV from the reactants apart in r²SCAN+rVV10. It then tried the proposed paths whose products the potential put lower. That gave a path whose saddles and end reach -2.17 eV, and whose end, which may be no minimum or may have reacted further, lies at -2.17 eV. It was less sound or not clearly better, so this record gives the first. The first's end lies at -2.17 eV."], "states": {"about": "All of these are r²SCAN+rVV10's, unless a key names another method. An atom's number is its place in the cell, and a bonded neighbour is any atom within about 1.3 times the sum of the covalent radii, which at a saddle can be a mere contact. Energies count from the surface before the step, with any arriving gas far away. A slab's gap and edges are those of the whole thin slab at its k-points, surface states and underside included, so they aren't the material's own. Those points omit Γ, so they can overstate even the slab's gap, and serve only to compare states. Where a molecule has no bound empty level, its LUMO is a state of its box. The dipole is the whole cell's, and is positive where its positive end is on top. Bader's charges are from VASP's smooth valence density, in basins that critic2 found, and in tests lay up to 0.23 e from those of our DFT code (about 6% of Si's, and 10% of H's). ", "in_order": [{"state": "the surface before the step", "is": "a minimum", "bonded_neighbours_Å": {"Se33": "Mo21 2.53, Mo20 2.53, Mo17 2.53"}, "bader_charges_e": {"Se33": -0.52}, "gap_eV": {"r²SCAN+rVV10": 1.66, "HSE06-D3(BJ)": 2.01}, "band_edges_from_the_vacuum_eV": {"r²SCAN+rVV10": {"highest_filled": -5.63, "lowest_empty": -3.97}, "HSE06-D3(BJ)": {"highest_filled": -5.75, "lowest_empty": -3.74}}, "dipole_e_Å": 0.0}, {"state": "the arriving gas", "is": "a molecule of F₂", "lengths_Å": {"F49–F50": 1.4}, "bonded_neighbours_Å": {"F49": "F50 1.40", "F50": "F49 1.40"}, "bader_charges_e": {"F49": 0.0, "F50": 0.0}, "homo_lumo_gap_eV": {"r²SCAN+rVV10": 4.66, "HSE06-D3(BJ)": 7.13}}, {"state": "the path's start", "is": "no minimum, but the point from which DFT's free relaxation began, as the potential's search placed it", "energy_eV": -0.1, "lengths_Å": {"F49–F50": 1.42, "Se33–F49": 3.41}}, {"state": "the path's end", "is": "a minimum", "energy_eV": -2.18, "lengths_Å": {"F49–F50": 2.25, "Se33–F49": 1.83}, "bonded_neighbours_Å": {"Se33": "F49 1.83, F50 1.88, Mo20 2.51, Mo17 2.51, Mo21 2.57", "F49": "Se33 1.83", "F50": "Se33 1.88"}, "bader_charges_e": {"Se33": 0.46, "F49": -0.59, "F50": -0.62, "sum over the atoms from the gas": -1.21}, "gap_eV": {"r²SCAN+rVV10": 1.24, "HSE06-D3(BJ)": 1.68}, "dipole_e_Å": -0.32, "other_bonds_since_the_reactants": "Se33–F50 formed"}]}, "structures": {"about": "Positions in Å of the reacting groups and the atoms that hold them, with the vacuum along +z. The minima and saddles are r²SCAN+rVV10's. The slab is periodic in its plane, so two bonded atoms may be printed a cell apart.", "the path's start": "Mo17 0.00 1.91 7.67; Mo20 1.65 -0.95 7.67; Mo21 3.30 1.91 7.67; Se33 1.65 0.96 9.33; F49 1.22 1.05 12.71; F50 1.06 1.09 14.12", "the path's end": "Mo17 -0.03 1.94 7.62; Mo20 1.66 -1.00 7.62; Mo21 3.37 1.94 7.56; Se33 1.66 0.95 9.19; F49 2.56 1.45 10.70; F50 0.60 0.36 10.63"}, "run_times": ["search for the step's paths with the learned potential PET-MAD and D3(BJ) (50 atoms): 454 s on 16 vCPUs (AMD EPYC).", "starts for a second search with the learned potential PET-MAD and D3(BJ) (50 atoms): 103 s on 8 vCPUs (AMD EPYC).", "searches for saddles and their ends with a learned potential, and not DFT (50 atoms): 29 s on one shared H100.", "single points on a second search's paths with the learned potential PET-MAD and D3(BJ) (50 atoms): 26 s on 4 vCPUs (AMD EPYC).", "r²SCAN+rVV10 relaxation in VASP, with the learned potential PET-MAD choosing the steps, 6 runs (48 to 50 atoms): 815 to 14,220 s each on 32 vCPUs (AMD EPYC).", "r²SCAN+rVV10 single point in VASP, after a rough start in RPBE, 10 runs (48 to 50 atoms): 1,317 to 13,474 s each on 32 vCPUs (AMD EPYC, Intel Xeon).", "r²SCAN+rVV10 relaxation of a molecule in VASP, with the learned potential PET-MAD choosing the steps (2 atoms): 123 s on 8 vCPUs (AMD EPYC).", "r²SCAN+rVV10 single point of a molecule in VASP, after a rough start in RPBE (2 atoms): 95 s on 8 vCPUs (AMD EPYC).", "r²SCAN+rVV10 search for saddles and their ends in VASP, with the learned potential PET-MAD choosing the steps, 2 runs (50 atoms): 6,079 to 11,057 s each on 32 vCPUs (AMD EPYC, Intel Xeon).", "rev-vdW-DF2 single point of a molecule in VASP, after a rough start in RPBE (2 atoms): 82 s on 8 vCPUs (AMD EPYC).", "RPBE single point of a molecule in VASP, after a rough start in RPBE (2 atoms): 48 s on 8 vCPUs (AMD EPYC).", "HSE06-D3(BJ) single point of a molecule in VASP, after a rough start in RPBE (2 atoms): 30 s on 8 vCPUs (AMD EPYC).", "rev-vdW-DF2 single point in VASP, after a rough start in RPBE, 3 runs (48 to 50 atoms): 613 to 937 s each on 16 vCPUs (AMD EPYC, Intel Xeon).", "RPBE single point in VASP, after a rough start in RPBE, 3 runs (48 to 50 atoms): 667 to 838 s each on 16 vCPUs (AMD EPYC).", "HSE06-D3(BJ) single point in VASP, after a rough start in RPBE, 3 runs (48 to 50 atoms): 9,091 to 14,807 s each on 32 vCPUs (AMD EPYC, Intel Xeon).", "r²SCAN+rVV10 force constants by finite differences in VASP, 3 runs (48 to 50 atoms): 2,944 to 7,203 s each on 32 vCPUs (AMD EPYC, Intel Xeon).", "r²SCAN+rVV10 force constants by finite differences in VASP (2 atoms): 323 s on 8 vCPUs (AMD EPYC)."]}